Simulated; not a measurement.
{"material": "amorphous Ta₀.₆La₀.₄O₂.₁ on AlGaAs₂", "family": "amorphous insulators on silicon, germanium and other cubic channels", "design": {"channel": "AlGaAs2", "host": "Ta", "guest": "La", "share": 0.4, "nitrogen": 0}, "what": "one periodic stack of amorphous Ta₀.₆La₀.₄O₂.₁ and AlGaAs₂(001), with two interfaces", "formula": "Al24Ga24La16Ta24As40O96", "method": "A stack is periodic, with two abrupt interfaces on AlGaAs₂(001), and has no native oxide, interlayer, hydrogen or fixed charge. Both of the channel's faces end in Al and Ga. The insulator has just enough extra anions to take the electrons of the faces' cut bonds. The channel is an unstrained, ordered cell of eight atoms, and not a random alloy. The insulator was melted and quenched between the faces by the learned potential PET-MAD, with every mass set to 25 u, under restraints that keep the channel whole, its back bonds free of anions, the anions apart and the film unpolarised. Then r²SCAN relaxed it for up to about eight steps at one k-point, with the channel's inner planes held, and lined up the two sides by the potentials at their atoms. The insulator's edges are medians over 6 cells of the glass alone, which PET-MAD quenched and r²SCAN relaxed. They are from PBE0 with 1/ε∞ of exact exchange, in one snapshot of PET-MAD's zero-point and 300 K vibrations. The channel's edges are HSE06's at r²SCAN's lattice, with the valence edge raised as spin–orbit coupling raises r²SCAN's. The code is our DFT code, but for the channel's lattice and spin–orbit shift and the glass's ε∞, which are VASP's.", "check_against_measurements": {"summary": "This method failed its check, against internal photoemission from one group on 12 channels and photoemission from seven groups on silicon. Between channels, a change in the insulator's conduction edge over the channel's valence edge was 0.68 eV off (root mean square), where 0.5 was allowed and predicting no change gives 0.70. A change of insulator was 0.69 eV off for electrons, against 0.64, and 0.87 for holes, against 0.92. Without silica, both were about twice as far off as predicting no change. Against internal photoemission, the conduction edges of insulators other than silica lay 0.5 eV too low on silicon, on average, and 0.5 eV too high on germanium. Barriers for holes were 0.7 eV too high on average, and Al₂O₃'s and HfO₂'s on silicon 0.9 to 2.3 eV too high. Nine of the alloy channels weren't compared, SiGe among them. The channel's gap, which the barrier for electrons subtracts, is unchecked, as are the density, the permittivity and the bonds.", "properties": {}}, "caveats": ["The potential feels no long-range field, and it sets where the ions near the interface end up, and so the interface's dipole. Melting eight pairs again in r²SCAN moved their mean barriers by up to 0.7 eV, and the standard errors leave that out.", "A stack has a gap if r²SCAN gives it over 0.3 eV at its one k-point. The others are averaged in, and the mean is unsound if they are the majority.", "By our own rule, a cell is partly crystallised if its cations' strongest Bragg peak is over half a perfect crystal's. Glassy ones have 0.15 to 0.4 of it, and some lie between.", "The hybrid's gaps of these glasses can miss those of real films by about 2 eV either way. Silica's is 9.9 eV against a measured 8.9 (Afanas'ev and Stesmans, 2000)."], "this_stack": {"electron_barrier_ev": 0.796, "hole_barrier_ev": 3.334, "r2scan_gap_at_one_k_point_ev": 1.894}, "mean_of_all_stacks": {"electron_barrier_ev": 1.019, "hole_barrier_ev": 3.111, "percent_with_a_gap": 100.0}, "partly_crystallised": false, "strongest_bragg_peak_of_the_cations": 0.236, "mean_atom_of_the_channel_faces": {"bonds_to_insulator_anions": 2.062, "bonds_to_insulator_cations": 0.062, "bonds_along_the_face": 0.0, "share_with_under_four_bonds": 0.0}, "largest_force_left_ev_angstrom": 0.272, "quench_ps": 13.8, "structure_from_learned_potential": {"lattice_angstrom": [[11.347, 0.0, 0.0], [0.0, 11.347, 0.0], [0.0, 0.0, 31.951]], "sites_fractional": [["Al", 0.0068, 0.0017, 0.4482], ["Ga", 0.2767, 0.2745, 0.4402], ["Al", 0.0338, 0.5287, 0.4459], ["Ga", 0.2365, 0.7333, 0.4389], ["Al", 0.5241, 0.0316, 0.449], ["Ga", 0.7325, 0.2368, 0.4438], ["Al", 0.49, 0.4935, 0.4436], ["Ga", 0.7689, 0.7788, 0.4406], ["As", 0.1277, 0.3816, 0.4003], ["As", 0.3854, 0.1289, 0.4], ["As", 0.1264, 0.8794, 0.3998], ["As", 0.3793, 0.6255, 0.3978], ["As", 0.6249, 0.3771, 0.4001], ["As", 0.8787, 0.1275, 0.4025], ["As", 0.6219, 0.8857, 0.4013], ["As", 0.8794, 0.626, 0.4024], ["Al", 0.0005, 0.2517, 0.3569], ["Ga", 0.2536, 0.0025, 0.3564], ["Al", 0.0016, 0.7522, 0.3558], ["Ga", 0.2519, 0.5024, 0.3543], ["Al", 0.5038, 0.2532, 0.3545], ["Ga", 0.7534, 0.0047, 0.3563], ["Al", 0.5032, 0.7546, 0.3556], ["Ga", 0.7527, 0.5016, 0.3566], ["As", 0.1246, 0.125, 0.3108], ["As", 0.3754, 0.375, 0.3108], ["As", 0.1246, 0.625, 0.3108], ["As", 0.3754, 0.875, 0.3108], ["As", 0.6246, 0.125, 0.3108], ["As", 0.8754, 0.375, 0.3108], ["As", 0.6246, 0.625, 0.3108], ["As", 0.8754, 0.875, 0.3108], ["Al", 0.0, 0.0, 0.2664], ["Ga", 0.25, 0.25, 0.2664], ["Al", 0.0, 0.5, 0.2664], ["Ga", 0.25, 0.75, 0.2664], ["Al", 0.5, 0.0, 0.2664], ["Ga", 0.75, 0.25, 0.2664], ["Al", 0.5, 0.5, 0.2664], ["Ga", 0.75, 0.75, 0.2664], ["As", 0.1246, 0.375, 0.222], ["As", 0.3754, 0.125, 0.222], ["As", 0.1246, 0.875, 0.222], ["As", 0.3754, 0.625, 0.222], ["As", 0.6246, 0.375, 0.222], ["As", 0.8754, 0.125, 0.222], ["As", 0.6246, 0.875, 0.222], ["As", 0.8754, 0.625, 0.222], ["Al", 0.0, 0.25, 0.1776], ["Ga", 0.25, 0.0, 0.1776], ["Al", 0.0, 0.75, 0.1776], ["Ga", 0.25, 0.5, 0.1776], ["Al", 0.5, 0.25, 0.1776], ["Ga", 0.75, 0.0, 0.1776], ["Al", 0.5, 0.75, 0.1776], ["Ga", 0.75, 0.5, 0.1776], ["As", 0.1246, 0.125, 0.1332], ["As", 0.3754, 0.375, 0.1332], ["As", 0.1246, 0.625, 0.1332], ["As", 0.3754, 0.875, 0.1332], ["As", 0.6246, 0.125, 0.1332], ["As", 0.8754, 0.375, 0.1332], ["As", 0.6246, 0.625, 0.1332], ["As", 0.8754, 0.875, 0.1332], ["Al", 0.9964, 0.0, 0.0885], ["Ga", 0.2541, 0.249, 0.0868], ["Al", 0.9968, 0.5005, 0.0874], ["Ga", 0.2532, 0.7489, 0.0913], ["Al", 0.5013, 0.9971, 0.0881], ["Ga", 0.755, 0.2441, 0.0866], ["Al", 0.5036, 0.4907, 0.0897], ["Ga", 0.7572, 0.7465, 0.088], ["As", 0.1219, 0.3751, 0.0432], ["As", 0.3818, 0.1187, 0.0404], ["As", 0.1219, 0.8666, 0.048], ["As", 0.3765, 0.6217, 0.0503], ["As", 0.621, 0.3619, 0.0433], ["As", 0.8785, 0.1146, 0.0384], ["As", 0.6286, 0.8692, 0.0453], ["As", 0.8815, 0.6287, 0.0391], ["Al", 0.0232, 0.2335, 0.9968], ["Ga", 0.2213, 0.0082, 0.0055], ["Al", 0.0397, 0.7348, 0.995], ["Ga", 0.2379, 0.5225, 0.0053], ["Al", 0.5433, 0.2019, 0.9933], ["Ga", 0.7359, 0.9868, 0.9943], ["Al", 0.512, 0.7291, 0.0057], ["Ga", 0.7233, 0.5196, 0.0043], ["O", 0.9931, 0.836, 0.9569], ["O", 0.481, 0.7932, 0.5531], ["O", 0.9458, 0.1197, 0.5981], ["O", 0.2825, 0.7817, 0.4941], ["Ta", 0.1361, 0.2944, 0.8451], ["O", 0.3876, 0.3902, 0.465], ["Ta", 0.1383, 0.1213, 0.5151], ["O", 0.1419, 0.6332, 0.9771], ["O", 0.9643, 0.8626, 0.8722], ["O", 0.4653, 0.269, 0.9533], ["La", 0.8286, 0.148, 0.811], ["O", 0.4663, 0.3845, 0.6533], ["O", 0.2765, 0.2929, 0.7063], ["O", 0.1342, 0.2741, 0.6361], ["Ta", 0.9596, 0.4995, 0.8192], ["Ta", 0.5736, 0.4972, 0.6825], ["Ta", 0.9773, 0.9798, 0.729], ["O", 0.9302, 0.6256, 0.9183], ["Ta", 0.7354, 0.7791, 0.7166], ["O", 0.3457, 0.947, 0.7005], ["O", 0.113, 0.4798, 0.845], ["O", 0.244, 0.9228, 0.7894], ["La", 0.6891, 0.5192, 0.7786], ["O", 0.6867, 0.6056, 0.7113], ["O", 0.4128, 0.5775, 0.8864], ["La", 0.5793, 0.6025, 0.5452], ["O", 0.8167, 0.9236, 0.7301], ["La", 0.8246, 0.3488, 0.9053], ["O", 0.9339, 0.4445, 0.7659], ["O", 0.9848, 0.4624, 0.4917], ["O", 0.1772, 0.3013, 0.7889], ["O", 0.3484, 0.1459, 0.6517], ["La", 0.1523, 0.8757, 0.6363], ["O", 0.9565, 0.8624, 0.6072], ["O", 0.2678, 0.7294, 0.6675], ["O", 0.9653, 0.2579, 0.9471], ["O", 0.2528, 0.4748, 0.6427], ["O", 0.4279, 0.3336, 0.8137], ["O", 0.253, 0.0281, 0.5409], ["O", 0.8219, 0.7546, 0.6693], ["O", 0.2609, 0.2456, 0.5001], ["Ta", 0.0011, 0.2828, 0.6028], ["Ta", 0.74, 0.3295, 0.639], ["O", 0.9523, 0.137, 0.7522], ["O", 0.7666, 0.7618, 0.8677], ["Ta", 0.4361, 0.6977, 0.8454], ["O", 0.6889, 0.7503, 0.5879], ["O", 0.7023, 0.9642, 0.6322], ["O", 0.98, 0.6672, 0.8137], ["O", 0.0198, 0.4892, 0.6756], ["La", 0.6363, 0.9639, 0.8844], ["O", 0.187, 0.5744, 0.7285], ["La", 0.87, 0.6509, 0.6094], ["O", 0.5061, 0.4727, 0.7354], ["O", 0.8137, 0.4981, 0.8436], ["O", 0.4651, 0.8671, 0.634], ["O", 0.4372, 0.9643, 0.4864], ["Ta", 0.878, 0.866, 0.5191], ["Ta", 0.8827, 0.777, 0.9148], ["O", 0.2435, 0.9637, 0.9487], ["O", 0.4744, 0.8624, 0.8136], ["O", 0.7464, 0.7801, 0.4994], ["O", 0.7856, 0.3036, 0.4959], ["O", 0.8189, 0.3082, 0.5785], ["Ta", 0.3895, 0.9211, 0.7686], ["La", 0.1612, 0.6529, 0.5419], ["La", 0.3271, 0.4626, 0.7719], ["La", 0.6593, 0.1741, 0.5459], ["O", 0.834, 0.1288, 0.8829], ["O", 0.0843, 0.6731, 0.624], ["O", 0.895, 0.8883, 0.4578], ["La", 0.1466, 0.7474, 0.7725], ["O", 0.7734, 0.8994, 0.9429], ["O", 0.7779, 0.7271, 0.7748], ["O", 0.338, 0.5194, 0.5405], ["O", 0.1339, 0.1335, 0.9808], ["O", 0.5921, 0.1173, 0.8379], ["La", 0.5135, 0.4678, 0.9374], ["O", 0.5983, 0.6176, 0.985], ["O", 0.5806, 0.8303, 0.7096], ["O", 0.4231, 0.8043, 0.9705], ["O", 0.9823, 0.8984, 0.7856], ["O", 0.2446, 0.8176, 0.5736], ["O", 0.3998, 0.0933, 0.7566], ["La", 0.993, 0.0552, 0.9185], ["Ta", 0.1525, 0.5786, 0.6687], ["Ta", 0.5677, 0.2765, 0.8337], ["O", 0.9653, 0.3153, 0.8416], ["O", 0.0137, 0.9943, 0.5091], ["O", 0.9635, 0.739, 0.5395], ["Ta", 0.8641, 0.9895, 0.6189], ["O", 0.7274, 0.4419, 0.9541], ["Ta", 0.3716, 0.3651, 0.5282], ["O", 0.2777, 0.7744, 0.8866], ["O", 0.9924, 0.4422, 0.5789], ["O", 0.3007, 0.6468, 0.8138], ["O", 0.5409, 0.0121, 0.5633], ["Ta", 0.321, 0.3143, 0.6409], ["O", 0.5461, 0.6141, 0.8157], ["O", 0.9011, 0.2887, 0.6545], ["O", 0.0548, 0.2379, 0.5451], ["O", 0.6364, 0.0971, 0.9718], ["O", 0.4315, 0.0208, 0.9046], ["O", 0.0787, 0.8549, 0.7106], ["O", 0.4889, 0.636, 0.665], ["O", 0.6931, 0.3108, 0.798], ["O", 0.6482, 0.2112, 0.6207], ["Ta", 0.8725, 0.4122, 0.5304], ["O", 0.7681, 0.9515, 0.8205], ["Ta", 0.5892, 0.8854, 0.5959], ["O", 0.7976, 0.9733, 0.5559], ["La", 0.3008, 0.1802, 0.9282], ["O", 0.6271, 0.1304, 0.4704], ["O", 0.5072, 0.8007, 0.8906], ["O", 0.5299, 0.3491, 0.5375], ["Ta", 0.3022, 0.1173, 0.7081], ["O", 0.1294, 0.1443, 0.8721], ["O", 0.1428, 0.0877, 0.7117], ["O", 0.1204, 0.1166, 0.4568], ["O", 0.6849, 0.4869, 0.6269], ["O", 0.3093, 0.4734, 0.9569], ["La", 0.2086, 0.573, 0.9051], ["Ta", 0.3668, 0.873, 0.9215], ["O", 0.6878, 0.3635, 0.6942], ["Ta", 0.357, 0.887, 0.5301], ["O", 0.2536, 0.3406, 0.8834], ["La", 0.045, 0.3065, 0.7172], ["O", 0.376, 0.7646, 0.7428], ["O", 0.134, 0.6296, 0.4658], ["O", 0.3246, 0.2987, 0.5821], ["O", 0.9385, 0.018, 0.6711], ["Ta", 0.4212, 0.781, 0.684], ["O", 0.5617, 0.5766, 0.48], ["Ta", 0.8591, 0.8163, 0.8197], ["O", 0.611, 0.349, 0.883], ["O", 0.7844, 0.5398, 0.5432]]}, "structure_after_r2scan": {"lattice_angstrom": [[11.347, 0.0, 0.0], [0.0, 11.347, 0.0], [0.0, 0.0, 31.951]], "sites_fractional": [["Al", 0.0021, 0.9984, 0.4503], ["Ga", 0.2731, 0.2755, 0.4402], ["Al", 0.0314, 0.5278, 0.4461], ["Ga", 0.2347, 0.7333, 0.4393], ["Al", 0.5197, 0.0297, 0.448], ["Ga", 0.7275, 0.2344, 0.4435], ["Al", 0.488, 0.4923, 0.4431], ["Ga", 0.7689, 0.7784, 0.443], ["As", 0.1254, 0.3811, 0.4002], ["As", 0.3811, 0.1298, 0.4002], ["As", 0.1239, 0.879, 0.4008], ["As", 0.3771, 0.6261, 0.3981], ["As", 0.6239, 0.3765, 0.3998], ["As", 0.8757, 0.1253, 0.4034], ["As", 0.6222, 0.8832, 0.4022], ["As", 0.8771, 0.627, 0.4033], ["Al", 0.9988, 0.2498, 0.3571], ["Ga", 0.2516, 0.0014, 0.3565], ["Al", 0.0003, 0.7514, 0.3562], ["Ga", 0.2509, 0.5017, 0.3543], ["Al", 0.5023, 0.2523, 0.3545], ["Ga", 0.752, 0.0028, 0.3565], ["Al", 0.5029, 0.7538, 0.3558], ["Ga", 0.7524, 0.5017, 0.3565], ["As", 0.1246, 0.125, 0.3108], ["As", 0.3754, 0.375, 0.3108], ["As", 0.1246, 0.625, 0.3108], ["As", 0.3754, 0.875, 0.3108], ["As", 0.6246, 0.125, 0.3108], ["As", 0.8754, 0.375, 0.3108], ["As", 0.6246, 0.625, 0.3108], ["As", 0.8754, 0.875, 0.3108], ["Al", 0.0, 0.0, 0.2664], ["Ga", 0.25, 0.25, 0.2664], ["Al", 0.0, 0.5, 0.2664], ["Ga", 0.25, 0.75, 0.2664], ["Al", 0.5, 0.0, 0.2664], ["Ga", 0.75, 0.25, 0.2664], ["Al", 0.5, 0.5, 0.2664], ["Ga", 0.75, 0.75, 0.2664], ["As", 0.1246, 0.375, 0.222], ["As", 0.3754, 0.125, 0.222], ["As", 0.1246, 0.875, 0.222], ["As", 0.3754, 0.625, 0.222], ["As", 0.6246, 0.375, 0.222], ["As", 0.8754, 0.125, 0.222], ["As", 0.6246, 0.875, 0.222], ["As", 0.8754, 0.625, 0.222], ["Al", 0.0, 0.25, 0.1776], ["Ga", 0.25, 0.0, 0.1776], ["Al", 0.0, 0.75, 0.1776], ["Ga", 0.25, 0.5, 0.1776], ["Al", 0.5, 0.25, 0.1776], ["Ga", 0.75, 0.0, 0.1776], ["Al", 0.5, 0.75, 0.1776], ["Ga", 0.75, 0.5, 0.1776], ["As", 0.1246, 0.125, 0.1332], ["As", 0.3754, 0.375, 0.1332], ["As", 0.1246, 0.625, 0.1332], ["As", 0.3754, 0.875, 0.1332], ["As", 0.6246, 0.125, 0.1332], ["As", 0.8754, 0.375, 0.1332], ["As", 0.6246, 0.625, 0.1332], ["As", 0.8754, 0.875, 0.1332], ["Al", 0.9957, 0.0008, 0.0883], ["Ga", 0.2529, 0.2498, 0.0868], ["Al", 0.9961, 0.501, 0.0871], ["Ga", 0.2518, 0.7505, 0.0915], ["Al", 0.5005, 0.9975, 0.0877], ["Ga", 0.7534, 0.2454, 0.0867], ["Al", 0.5025, 0.4916, 0.0892], ["Ga", 0.7557, 0.748, 0.0879], ["As", 0.12, 0.3746, 0.0427], ["As", 0.3793, 0.1196, 0.0404], ["As", 0.1222, 0.8692, 0.0476], ["As", 0.3745, 0.6235, 0.0501], ["As", 0.6194, 0.3616, 0.0427], ["As", 0.8758, 0.1156, 0.0385], ["As", 0.6287, 0.8709, 0.0444], ["As", 0.8791, 0.63, 0.0388], ["Al", 0.0178, 0.2339, 0.9964], ["Ga", 0.2189, 0.0116, 0.0043], ["Al", 0.0375, 0.7371, 0.9961], ["Ga", 0.2352, 0.5237, 0.0054], ["Al", 0.5385, 0.2016, 0.993], ["Ga", 0.7359, 0.9897, 0.9929], ["Al", 0.5095, 0.7312, 0.0056], ["Ga", 0.7196, 0.521, 0.0036], ["O", 0.9909, 0.8342, 0.9565], ["O", 0.4755, 0.7918, 0.5527], ["O", 0.9178, 0.1251, 0.5988], ["O", 0.2778, 0.785, 0.4944], ["Ta", 0.125, 0.2982, 0.8444], ["O", 0.3851, 0.3896, 0.4647], ["Ta", 0.1334, 0.1232, 0.5157], ["O", 0.137, 0.6334, 0.9779], ["O", 0.962, 0.8674, 0.8702], ["O", 0.4584, 0.2697, 0.9537], ["La", 0.8155, 0.1494, 0.8083], ["O", 0.4537, 0.3892, 0.6524], ["O", 0.2657, 0.2951, 0.706], ["O", 0.1224, 0.2736, 0.6366], ["Ta", 0.9486, 0.5039, 0.8201], ["Ta", 0.5634, 0.4988, 0.6817], ["Ta", 0.9721, 0.9805, 0.7272], ["O", 0.9518, 0.6294, 0.9102], ["Ta", 0.7275, 0.7821, 0.7137], ["O", 0.3394, 0.9499, 0.6996], ["O", 0.1034, 0.483, 0.8449], ["O", 0.2395, 0.9262, 0.7892], ["La", 0.682, 0.5239, 0.7774], ["O", 0.6805, 0.6094, 0.709], ["O", 0.4072, 0.5789, 0.8861], ["La", 0.573, 0.6017, 0.5445], ["O", 0.8109, 0.9279, 0.7264], ["La", 0.8115, 0.3435, 0.9044], ["O", 0.9222, 0.4495, 0.7667], ["O", 0.9816, 0.4594, 0.4914], ["O", 0.1636, 0.3067, 0.7878], ["O", 0.3386, 0.1499, 0.6516], ["La", 0.1357, 0.8764, 0.6358], ["O", 0.9445, 0.8663, 0.5955], ["O", 0.2587, 0.7315, 0.6661], ["O", 0.9522, 0.255, 0.9474], ["O", 0.2388, 0.4773, 0.6428], ["O", 0.4115, 0.3285, 0.8137], ["O", 0.2492, 0.0322, 0.5411], ["O", 0.8161, 0.7618, 0.6659], ["O", 0.251, 0.2499, 0.5], ["Ta", 0.9885, 0.2846, 0.6035], ["Ta", 0.7279, 0.3301, 0.6383], ["O", 0.9379, 0.1394, 0.7483], ["O", 0.7663, 0.7631, 0.8672], ["Ta", 0.4284, 0.6997, 0.8455], ["O", 0.6823, 0.7492, 0.588], ["O", 0.6908, 0.9659, 0.6329], ["O", 0.969, 0.6721, 0.812], ["O", 0.0091, 0.4928, 0.6764], ["La", 0.6363, 0.9702, 0.885], ["O", 0.1793, 0.5772, 0.729], ["La", 0.8612, 0.6452, 0.6082], ["O", 0.4983, 0.4761, 0.7347], ["O", 0.8011, 0.5034, 0.8434], ["O", 0.4614, 0.8682, 0.6331], ["O", 0.4303, 0.9635, 0.4851], ["Ta", 0.8776, 0.8632, 0.5232], ["Ta", 0.8889, 0.7763, 0.9123], ["O", 0.2414, 0.9661, 0.9477], ["O", 0.4673, 0.858, 0.812], ["O", 0.7457, 0.7805, 0.5016], ["O", 0.7806, 0.3006, 0.4956], ["O", 0.8074, 0.3154, 0.5785], ["Ta", 0.3843, 0.9229, 0.7676], ["La", 0.1583, 0.655, 0.541], ["La", 0.3229, 0.4706, 0.7736], ["La", 0.6527, 0.1711, 0.5455], ["O", 0.8234, 0.1284, 0.8804], ["O", 0.0693, 0.6787, 0.6257], ["O", 0.8936, 0.8854, 0.4612], ["La", 0.1396, 0.7518, 0.7736], ["O", 0.7793, 0.9092, 0.9405], ["O", 0.7691, 0.7344, 0.7724], ["O", 0.3375, 0.5223, 0.5398], ["O", 0.1293, 0.1359, 0.9791], ["O", 0.5878, 0.1179, 0.8352], ["La", 0.5066, 0.4695, 0.9374], ["O", 0.5948, 0.6191, 0.9846], ["O", 0.5725, 0.833, 0.7087], ["O", 0.4223, 0.8086, 0.9702], ["O", 0.9735, 0.9046, 0.7841], ["O", 0.2378, 0.8213, 0.5734], ["O", 0.3957, 0.0949, 0.7558], ["La", 0.9834, 0.0571, 0.9181], ["Ta", 0.1422, 0.5827, 0.6697], ["Ta", 0.5552, 0.276, 0.8321], ["O", 0.9539, 0.321, 0.8421], ["O", 0.0084, 0.9933, 0.5115], ["O", 0.9609, 0.7249, 0.5368], ["Ta", 0.8508, 0.986, 0.6172], ["O", 0.7251, 0.4486, 0.9523], ["Ta", 0.3655, 0.3666, 0.528], ["O", 0.2766, 0.7775, 0.8859], ["O", 0.9842, 0.442, 0.5789], ["O", 0.2896, 0.6499, 0.8145], ["O", 0.525, 0.0114, 0.5622], ["Ta", 0.3086, 0.3162, 0.6407], ["O", 0.5298, 0.6077, 0.8137], ["O", 0.8893, 0.293, 0.655], ["O", 0.0454, 0.233, 0.5475], ["O", 0.6353, 0.1004, 0.9707], ["O", 0.431, 0.0237, 0.9042], ["O", 0.0759, 0.8528, 0.7116], ["O", 0.4783, 0.6382, 0.665], ["O", 0.6798, 0.3158, 0.7966], ["O", 0.6363, 0.2119, 0.6196], ["Ta", 0.866, 0.4116, 0.5293], ["O", 0.7582, 0.9529, 0.8189], ["Ta", 0.5831, 0.8861, 0.5942], ["O", 0.7765, 0.9728, 0.5557], ["La", 0.2961, 0.1823, 0.9267], ["O", 0.6216, 0.129, 0.47], ["O", 0.5049, 0.8026, 0.8892], ["O", 0.5225, 0.3461, 0.538], ["Ta", 0.2944, 0.1206, 0.7085], ["O", 0.116, 0.147, 0.87], ["O", 0.1352, 0.0871, 0.7131], ["O", 0.1131, 0.1144, 0.4578], ["O", 0.6747, 0.4888, 0.6259], ["O", 0.3043, 0.476, 0.9564], ["La", 0.1991, 0.5758, 0.9054], ["Ta", 0.3661, 0.8758, 0.9211], ["O", 0.6744, 0.3643, 0.6934], ["Ta", 0.3534, 0.8908, 0.5305], ["O", 0.2393, 0.3428, 0.8843], ["La", 0.0387, 0.3115, 0.7181], ["O", 0.3662, 0.7668, 0.7416], ["O", 0.1346, 0.6263, 0.4657], ["O", 0.3109, 0.3038, 0.5817], ["O", 0.9479, 0.9984, 0.6662], ["Ta", 0.4112, 0.7845, 0.6827], ["O", 0.5607, 0.5753, 0.4791], ["Ta", 0.8507, 0.8186, 0.8179], ["O", 0.598, 0.345, 0.8821], ["O", 0.7775, 0.5393, 0.5412]]}, "definitions": "The barrier for holes is the channel's valence edge less the insulator's, and that for electrons is the insulator's conduction edge less the channel's. By our own rule, the glass's valence edge passes over one filled level for every 20 anions, which in oxides usually puts it 0.2 to 0.7 eV under the highest, and with nitrogen can put it further. Its conduction edge passes over up to as many empty levels that are spread over fewer than ten atoms.", "run_times": ["r²SCAN and HSE06 on the channel's crystal in our DFT code (8 atoms): 41 s on 16 vCPUs (AMD EPYC).", "melt, quench and vibrations of the glass with PET-MAD, 6 runs (93 atoms): 1,301 to 1,402 s each on 4 vCPUs (AMD EPYC).", "r²SCAN relaxation of the glass in our DFT code, 6 runs (93 atoms): 274 to 782 s each on 16 vCPUs (AMD EPYC, Intel Xeon).", "levels of the glass in our DFT code, once with HSE06 and twice with dielectric-dependent PBE0, 6 runs (93 atoms): 253 to 1,895 s each on 16 vCPUs (AMD EPYC, Intel Xeon).", "melt and quench of the insulator on the channel with PET-MAD, 10 runs (224 atoms): 870 to 2,498 s each on 16 vCPUs (AMD EPYC, Intel Xeon).", "r²SCAN relaxation of the stack in our DFT code, 10 runs (224 atoms): 222 to 834 s each on 16 vCPUs (AMD EPYC, Intel Xeon)."]}